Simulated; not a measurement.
{"formula": "CsZnCrCl6", "space_group": "P312", "property": "refractive index and optical absorption", "method": {"name": "r²SCAN+U+rVV10 by independent particles, moved to HSE06's gap, without excitons, local fields, phonons or spin–orbit coupling", "program": "dft", "known_error": "We have no test on magnets, and in our tests on 54 other crystals with direct gaps over 1.2 eV, it missed the refractive index measured below the gap by 3% on average."}, "notes": ["In a magnet one shift for all transitions is crude, and those within an ion's own shell, which colour many such crystals, are missing.", "The onsets share the error of HSE06's gap. In our tests on 44 magnetic insulators of 3d metals, HSE06 missed the measured gap, mostly an edge of absorption, by 0.7 eV on average, and was usually too wide.", "The remaining notes are on the crystal's structure and ground state.", "In our tests on five chlorides and bromides, the gap in r²SCAN with a U was up to 1.5 eV too narrow.", "r²SCAN+U+rVV10 can choose the wrong magnetic order, or give one to a crystal that really has none."], "caution": "Some of these results are doubtful; see the notes after them.", "structure": {"cell": {"a": 6.21, "c": 7.82}, "sites": [["Cs", "1a", 0, 0, 0], ["Zn", "1d", "1/3", "2/3", 0.5], ["Cr", "1f", "2/3", "1/3", 0.5], ["Cl", "6l", 0.3701, 0.0112, 0.326]], "relaxed_in": "r²SCAN+U+rVV10 (U = 1 eV on Cr)", "starting_structure": "a calculated one from the Alexandria database"}, "values": {"refractive_index_at_long_wavelengths": 1.74, "electronic_permittivity": 3.02, "refractive_index_at_589_nm": 1.77, "refractive_index_at_589_nm_by_polarisation": {"across c": 1.78, "along c": 1.76}, "birefringence_at_long_wavelengths": 0.016, "birefringence_at_589_nm": 0.02, "abbe_number": 29, "onset_of_direct_absorption_at_1_per_μm_eV": 4.29, "onset_above_band_gap_eV": 0.05, "onset_of_direct_absorption_at_10_per_μm_eV": 4.49, "direct_absorption_at_589_nm_per_μm": 0, "efficiency_of_an_ideal_solar_cell_0.5_μm_thick_by_direct_absorption_percent": 0.0}, "ground_state": {"method": "r²SCAN+U+rVV10", "program": "dft", "energy_above_hull_meV_per_atom": 46, "magnetic_order": "antiferromagnetic", "kind_of_order_is_decided_in_this_method": false}, "notes_on_the_results": {"notes": ["Every transition is moved up by 1.23 eV, which makes the least direct gap 4.29 eV, as in HSE06. The band gap in HSE06 is 4.24 eV, and without phonons nothing is absorbed between the two.", "The transition across r²SCAN+U+rVV10's least direct gap is weak: its Kane energy 2|p|²/m is 0.02 eV, as a mean over polarisations (0.03 across c and 0.00 along c). The first transition at that point whose mean Kane energy is 1 eV or more lies 2.00 eV higher.", "The polarisations' onsets lie close together: their spread, from where one reaches 1 per μm to where all do, is 0.01 eV.", "Up to 11 eV, the mean ε₂, smoothed by 0.1 eV, has peaks of 0.63 at 4.5 eV, 3.3 at 6.4 eV, 2.4 at 8.3 eV and 3.5 at 10.2 eV.", "The order of its spins splits polarisations that the given structure makes alike, so the spread of the onsets is unsure, and the birefringence may owe something to that order.", "The remaining notes are on the crystal's structure and ground state.", "The magnetic order is undecided, since the lowest states are too close to rank with confidence.", "The gap depends on the order: in r²SCAN+U+rVV10 and on the same k-points, another state, with a net moment of 3.0 μB per formula unit, has a gap that is 0.07 eV narrower."]}, "run_times": {"this_property": ["HSE06 single point with band energies (18 atoms, 12 k-points, bands at 5 k-points, spin-polarised): 1.9 min on 16 vCPUs (Intel Xeon).", "r²SCAN+U+rVV10 single point with independent-particle optics (18 atoms, 96 k-points, 179 bands, k·p interpolation between the k-points, spin-polarised): 2.1 min on 16 vCPUs (Intel Xeon).", "r²SCAN+U+rVV10 single point with independent-particle optics (18 atoms, 96 k-points, 1 k-point for the optics, 49 empty bands, spin-polarised): 81 s on 16 vCPUs (Intel Xeon).", "Together these used 85 vCPU-minutes."]}}